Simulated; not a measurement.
{"formula": "Sr2UP3", "space_group": "C2/m", "property": "effective masses", "method": {"name": "r²SCAN+rVV10 without spin–orbit coupling or phonons, as the bare bands' conductivity masses, averaged over each edge's carriers at 300 K", "program": "The DFT code and BoltzTraP2 26.3.1"}, "notes": ["A carrier's mass is the harmonic mean over directions.", "The distance to the next band is the least at one k-point, among the states within 0.1 eV of the edge.", "The moments are held in their order, which a real crystal may have lost at 300 K. Another order, even of nearly the same energy, can halve or double a heavy mass.", "Values are capped at 50 mₑ. A heavier mass is only rough, and the interpolation's noise can make it far too light.", "In reality an actinide's 5f bands are much changed by spin–orbit coupling and by correlation, which are left out, so the figures for any edge that is made of them are only a rough guide.", "Coordinates of k are in the reciprocal axes of the conventional cell.", "The remaining notes are on the crystal's structure and ground state.", "A partly filled 5f shell has several states in r²SCAN, and a calculation can end in one that is up to 0.1 eV per atom above the lowest, with another gap and another ranking of the magnetic orders.", "The ground state's moments on uranium are the spins alone, without the orbital moments that spin–orbit coupling brings. The real moments on uranium, and their order, may be quite different, or they may vanish.", "With spin–orbit coupling a gap in r²SCAN+rVV10 is usually too narrow, so it needn't be nearer the real one than the gap without.", "r²SCAN+rVV10 can choose the wrong magnetic order, or give one to a crystal that really has none."], "caution": "Some of these results are doubtful; see the notes after them.", "structure": {"cell": {"a": 7.275, "b": 12.601, "c": 7.334, "beta": 109.43}, "sites": [["Sr", "2a", 0, 0, 0], ["Sr", "2d", 0, 0.5, 0.5], ["Sr", "4g", 0, 0.3389, 0], ["U", "4h", 0, 0.1675, 0.5], ["P", "4i", 0.2122, 0, 0.7175], ["P", "8j", 0.2461, 0.1808, 0.2828]], "relaxed_in": "r²SCAN+rVV10", "starting_structure": "a calculated one from the Alexandria database"}, "values": {"electron_mass_mₑ": 7.0, "electron_masses_by_direction_mₑ": {"normal to the ab plane": 5.1, "along a": 7.5, "along b": 10}, "electron_density_of_states_mass_mₑ": 11, "effective_density_of_conduction_states_at_300_K_per_cm3": 9.2e+20, "conduction_bottom_at": "zone-boundary point k = (0.5, 0.5, −0.5)", "distance_to_the_next_conduction_band_of_its_spin_eV": 0.01, "hole_mass_mₑ": "over 50", "hole_masses_by_direction_mₑ": {"at 8° from the normal to the bc plane": 39, "at 8° from c": "over 50", "along b": "over 50"}, "hole_density_of_states_mass_mₑ": 22, "effective_density_of_valence_states_at_300_K_per_cm3": 2.6e+21, "valence_top_at": "near k = (0.39, 0.42, 0.31)", "distance_to_the_next_valence_band_of_its_spin_eV": 0.06}, "ground_state": {"method": "r²SCAN+rVV10", "program": "dft", "energy_above_hull_meV_per_atom": 0, "magnetic_order": "antiferromagnetic"}, "notes_on_the_results": {"notes": ["Holes, whose edge lies at a point near k = (0.39, 0.42, 0.31): 38.6 mₑ at 8° from the normal to the bc plane, 59 at 8° from c and 65 along b, with a harmonic mean of 51. Their density-of-states mass, with all bands and valleys, is 22.0 mₑ. At the edge's own wavevector, the next band of its spin lies 0.16 eV lower. Among the states within 0.1 eV of the edge, that vertical distance falls to about 0.06 eV.", "HSE06 puts the conduction bottom at zone-boundary point k = (0, 1, 0), so the electrons' masses may differ from these.", "HSE06 puts the valence top at zone-boundary point k = (0, 1, 0.5), so the holes' masses may differ from these.", "The remaining notes are on the crystal's structure and ground state.", "At its size, the gap in r²SCAN+rVV10 is typically 20 to 40% too narrow, by our tests, and can be under half the real one."], "on_the_method": {"known_error": "We have no test on magnets or on bands as narrow as its electrons' and holes', whose masses depend strongly on the functional, and whose real carriers often hop as small polarons."}}, "run_times": {"this_property": ["r²SCAN+rVV10 single point with band energies, 6 runs (12 atoms, 5×5×5 k-mesh, spin-polarised): from 27 s (bands at 63 k-points) to 1.9 min (bands at 320 k-points) on 16 vCPUs, summing to 6.1 min.", "BoltzTraP2, band interpolation and Boltzmann transport (12 atoms, 20 bands, 392 irreducible k-points): 9 s on 4 vCPUs (Intel Xeon).", "Together these used 98 vCPU-minutes."]}}